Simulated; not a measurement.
{"formula": "NaZn(SO4)F", "space_group": "C2/c", "property": "spin–orbit splittings at the band edges", "method": {"name": "r²SCAN with spin–orbit coupling", "program": "dft", "known_error": "In our tests on 11 semiconductors with no atom heavier than tellurium, r²SCAN's split-off energies were typically 5% under the measured ones (in Carrier and Wei, arXiv:cond-mat/0403409), while its gaps are usually too narrow, and its spin splittings have had only one test against measurement (Sakano et al., arXiv:1205.3005)."}, "notes": ["The bands, and so the gap, were made self-consistent with spin–orbit coupling, with no atom moved.", "The crystal has an inversion, which with time reversal keeps every level twofold, so no band's spins are split.", "Coordinates of k are in the reciprocal axes of the conventional cell.", "The remaining notes are on the crystal's structure and ground state.", "The gap in r²SCAN is typically 20 to 30% too narrow, by our tests."], "structure": {"cell": {"a": 6.638, "b": 8.617, "c": 7.083, "beta": 114.08}, "sites": [["Na", "4e", 0, 0.3356, 0.25], ["Zn", "4a", 0, 0, 0], ["S", "4e", 0, 0.6799, 0.25], ["O", "8f", 0.1067, 0.2216, 0.6446], ["O", "8f", 0.1654, 0.4218, 0.9054], ["F", "4e", 0, 0.0852, 0.25]], "relaxed_in": "r²SCAN", "starting_structure": "a calculated one from the Materials Project"}, "values": {"r²SCAN_gap_without_the_coupling_eV": 5.32, "r²SCAN_gap_with_the_coupling_eV": 5.32, "valence_top_at": "near k = (0.39, 0, −0.38)", "conduction_bottom_at": "Γ", "valence_spin_splitting_meV": 0, "valence_spin_splitting_coefficient_α_eV_Å": 0, "conduction_spin_splitting_meV": 0, "conduction_spin_splitting_coefficient_α_eV_Å": 0}, "ground_state": {"method": "r²SCAN", "program": "dft", "energy_above_hull_meV_per_atom": 0, "magnetic_order": "none"}, "notes_on_the_results": {"notes": ["Without the coupling, neither edge is a threefold level that lies clear of the other bands, so no split-off energy is given."]}, "run_times": {"this_property": ["r²SCAN+SOC single point with band energies (16 atoms, 48 k-points, with a search for the band edges over many further k-points): 17 s on 16 vCPUs (AMD EPYC)."]}}